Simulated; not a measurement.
{"formula": "Mn2ZrTe4", "space_group": "C2/m", "property": "magnetic ground state among collinear orders", "method": {"name": "r²SCAN+rVV10", "program": "dft", "known_error": "On metals of V to Ni other than oxides and halides in our tests, it told rightly whether a magnet has a net moment or is an antiferromagnet in 82 of 96, made strong magnets' net moments 14% too large on average, and gave moments to 13 of 22 that have no magnetic order. Its competing phases and elements may have used any of our builds. Put on one zero, their energies agreed within 0.13 meV per atom in nine of ten, but about one magnetic run in fifty ended in another state."}, "notes": ["The moments are spins alone, and a site's is that within a sphere whose radius is about 0.4 of its atom's shortest bond.", "The values with spin–orbit coupling rest on a further run, with no atom moved and the spins started along c. All the others leave it out.", "Plain r²SCAN's moments in the antiferromagnetic metals that we tested were about right where the measured ones are large, but 1 to 2 μB too high where those are about 2 μB or less. Plain r²SCAN also gives moments, small or large, to many metals that have no magnetic order."], "caution": "Some of these results are doubtful; see the notes after them.", "structure": {"cell": {"a": 14.676, "b": 4.04, "c": 7.184, "beta": 117.53}, "sites": [["Mn", "4i", 0.2588, 0, 0.3019], ["Zr", "2a", 0, 0, 0], ["Te", "4i", 0.1142, 0, 0.4503], ["Te", "4i", 0.3641, 0, 0.0306]], "relaxed_in": "r²SCAN+rVV10", "starting_structure": "a calculated one from the Alexandria database"}, "values": {"magnetic_order": "antiferromagnetic", "kind_of_order_is_decided_in_this_method": true, "net_moment_μB_per_formula_unit": 0.0, "site_moments_μB": {"Mn": [4.27, -4.27]}, "with_spin_orbit": {"sizes_of_spin_moments_μB": {"Mn": 4.27}}, "without_it_on_the_same_k_points": {"sizes_of_spin_moments_μB": {"Mn": 4.27}}, "list_of_orders": [{"order": "the ground state's order (spins opposed in all of the Mn–Mn pairs at 3.76 Å, all at 4.54 Å and all at 6.26 Å)", "energy_meV_per_magnetic_atom": -43}, {"order": "spins opposed in all of the Mn–Mn pairs at 3.76 Å, all at 4.54 Å and none at 6.26 Å", "energy_meV_per_magnetic_atom": -41}, {"order": "spins opposed in all of the Mn–Mn pairs at 3.76 Å, none at 4.54 Å and none at 6.26 Å", "energy_meV_per_magnetic_atom": -37}, {"order": "spins opposed in all of the Mn–Mn pairs at 3.76 Å, none at 4.54 Å and all at 6.26 Å", "energy_meV_per_magnetic_atom": -36}, {"order": "parallel spins", "energy_meV_per_magnetic_atom": 0}]}, "ground_state": {"method": "r²SCAN+rVV10", "program": "dft", "energy_above_hull_meV_per_atom": 48}, "notes_on_the_results": {"notes": ["By their coarse meshes of k-points, the list's energies can be several meV off.", "Spins are opposed in all of the Mn–Mn pairs at 3.60 Å and in none at 4.04 Å. The spins form alternating (001) layers, 2.5 to 3.8 Å apart.", "This is the lowest state found from 12 collinear starts. The list's distances and energies, per Mn, are from rougher runs with fewer k-points, on the structure relaxed from parallel spins. With the two compared states relaxed and with the full k-points, this state lies 57 meV per Mn below parallel spins. The list leaves out further states, from −30 up.", "The ground state's bands, in r²SCAN+rVV10, touch or overlap only slightly, and that functional can close a real gap."]}}